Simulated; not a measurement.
{"material": "Pbcn V₂C(111) on Pnnm Pd₂B(010)", "family": "joints between two conductors", "design": {"substrate": "Pd2B", "film": "V2C", "fit": 1}, "method": "One abrupt interface between two stoichiometric slabs in vacuum, at 0 K, with the film strained to the substrate. Indices are on the axes of each space group's standard setting. Each crystal was relaxed beforehand in r²SCAN+rVV10 in VASP. The learned potential PET-MAD ranked its faces and endings, and with D3 chose the arrangement, and but for magnetic metals and some other magnets set the film's thinning and inner displacements and each slab's far face, which DFT holds as they are. r²SCAN+rVV10 in our DFT code (PAW, 480 eV, dipole correction) relaxed up to 6 Å on each side of the interface, and the same atoms of each slab alone, for up to three pairs of endings. The values are those of the pair with the highest work of separation less the cost of its two cuts, which is the potential's less what the bare slabs gain in DFT.", "check_against_measurements": {"summary": "The works were compared with published values for 30 pairs. The 6 pairs of solid elements, whose values rest on estimated surface energies, were 0.27 J/m² off (root mean square), but the 24 of a metal on a carbide, nitride or boride, mostly measured as liquid drops and then raised by 28% (the median by which the solid metals' calculated surface energies exceed their liquids' measured surface tensions), were 1.3 J/m² too high on average, and their differences hardly beat predicting none (1.15 against 1.26 J/m²). The work functions of 41 faces, nearly all of elements, were 0.31 eV off, and 0.11 eV too low on average. Works between other compounds, and the distance, are unchecked. About a fifth of the library was added after this comparison: most of its magnets, ordered alloys and semimetals, every crystal of over 24 atoms, and those with Pr, Nd or a noble gas.", "properties": {"work of separation": {"bar": "missed, with an error in a change of 1.18 J/m², against a bar of 0.45 and 1.44 for predicting no change", "least_change_taken_as_resolved": "1.45 J/m²"}, "contact potential": {"bar": "missed, with an error in a change of 0.41 eV, against a bar of 0.30 and 0.82 for predicting no change", "least_change_taken_as_resolved": "0.45 eV"}}}, "warnings": ["Nothing tests how far the two crystals would react in time, or whether this interface could be grown. Other faces, endings or oxygen contents can give very different values."], "caution": "Some of these results are doubtful; see the notes after them.", "substrate": {"formula": "Pd2B", "space_group": "Pnnm", "lattice_lengths_A": [4.702, 5.133, 3.137], "face": "(010)", "cells_in_the_ending": 1, "outer_planes_before_relaxing": "Pd, B at 0.8 Å, Pd at 1.6 Å, Pd at 2.6 Å", "on_the_relaxed_bare_face": "each element's outermost atom lies at a depth of 0.0 Å for Pd and 0.6 Å for B", "bare_work_function_eV": 4.58}, "film": {"formula": "V2C", "space_group": "Pbcn", "lattice_lengths_A": [4.504, 5.737, 4.997], "face": "(111)", "cells_in_the_ending": 1, "outer_planes_before_relaxing": "V₂, V₂ at 0.9 Å, VC₂ at 1.3 Å, VC₂ at 1.9 Å", "on_the_relaxed_bare_face": "each element's outermost atom lies at a depth of 0.0 Å for V and 0.8 Å for C", "note": "The lattice lengths are the unstrained crystal's, and the bare levels the strained film's.", "bare_work_function_eV": 3.82}, "fit": "2 cells of V₂C(111) on 6 of Pd₂B(010), with [01-1] along [102], in 88.5 Å² and 186 atoms; the film is strained by +3.6% and −4.4% in the plane and +0.4% along its normal", "values": {"work_of_separation_J_per_m2": 3.86, "shortest_distance_across_A": 1.67, "contact_potential_eV": -0.75}, "standard_errors": {}, "definitions": {"work_of_separation_J_per_m2": "The energy to part the interface into two relaxed slabs, with the film still strained.", "shortest_distance_across_A": "The shortest distance between an atom of the substrate and one of the film.", "contact_potential_eV": "The film's work function less the substrate's, on the bare faces that join."}, "search": ["the learned potential PET-MAD, with D3's dispersion, relaxed 48 placings of 3 pairs of endings, and has a work of separation of 3.99 J/m² for this one", "Pd₂B ends, before relaxing and in one cell of its face, in Pd, B at 0.8 Å, Pd at 1.6 Å, Pd at 2.6 Å", "V₂C ends, before relaxing and in one cell of its face, in V₂, V₂ at 0.9 Å, VC₂ at 1.3 Å, VC₂ at 1.9 Å"], "other_endings": ["in the same DFT with V₂C ending in V, V₂ at 0.6 Å, VC₂ at 1.0 Å, VC₂ at 1.6 Å (the cut goes through a plane of V₂, and leaves it partly filled, with V), which ranks 0.37 J/m² behind: contact potential −0.82 eV and work of separation 3.36 J/m², with a bare work function of 3.75 eV for V₂C and C–Pd nearest across (its joined cell's furthest atom, of Pd, moved 1.57 Å; less sure, for a rearranged joined cell)", "in the same DFT with V₂C ending in V₂, VC₂ at 0.5 Å, VC₂ at 1.1 Å, V₂ at 1.5 Å, which ranks 1.33 J/m² behind: contact potential −0.51 eV and work of separation 2.54 J/m², with a bare work function of 4.06 eV for V₂C and C–Pd nearest across (its joined cell's furthest atom, of Pd, moved 0.65 Å)"], "bonding": "shortest distance across 1.67 Å (C–B, the film's atom first); contacts within 1.17 times their covalent radii and 0.7 Å of both atoms' shortest: C–B 1.1 per nm² at 1.67 Å, V–B 14.7 per nm² at 2.03–2.41 Å, C–Pd 3.4 per nm² at 2.09–2.49 Å, V–Pd 17.0 per nm² at 2.42–2.89 Å", "structure": {"cell_A": [[6.274, 4.702, 0.0], [-6.274, 9.403, 0.0], [0.0, 0.0, 38.4]], "symbols": "Pd B Pd Pd B Pd Pd B Pd Pd B Pd Pd B Pd Pd B Pd Pd B Pd Pd B Pd Pd B Pd Pd B Pd Pd B Pd Pd B Pd Pd B Pd Pd B Pd Pd B Pd Pd B Pd Pd B Pd Pd B Pd Pd B Pd Pd B Pd Pd B Pd Pd B Pd Pd B Pd Pd B Pd Pd B Pd Pd B Pd Pd B Pd Pd B Pd Pd B Pd Pd B Pd V V C C V V C C V V V V V V C C V V C C V V V V V V C C V V C C V V V V V V C C V V C C V V V V V V C C V V C C V V V V V V C C V V C C V V V V V V C C V V C C V V V V V V C C V V C C V V V V", "substrate_atoms": 90, "positions_from_the_learned_potential_A": [[-1.57, 8.26, 7.6], [-3.14, 4.72, 8.22], [-1.57, 5.89, 8.98], [-3.14, 8.23, 10.04], [-1.57, 7.04, 10.78], [-3.14, 5.9, 11.59], [-1.57, 8.24, 12.55], [3.14, 9.4, 13.35], [-1.59, 5.86, 14.11], [-3.23, 8.1, 15.06], [-1.77, 6.59, 16.03], [-3.46, 6.15, 17.12], [-1.31, 8.33, 16.95], [2.78, 9.53, 18.86], [-1.32, 6.3, 18.84], [4.7, 3.56, 7.6], [-3.14, 9.42, 8.22], [-1.57, 10.6, 8.98], [3.14, 3.53, 10.04], [-1.57, 11.75, 10.78], [-3.14, 10.6, 11.59], [4.71, 3.54, 12.55], [-3.14, 9.4, 13.35], [-1.6, 10.52, 14.23], [3.08, 3.43, 15.13], [-1.69, 11.75, 16.07], [-3.2, 10.54, 16.85], [4.47, 3.42, 17.98], [-4.31, 8.52, 19.64], [-2.38, 8.93, 19.13], [1.57, 3.56, 7.6], [-0.0, 0.02, 8.22], [1.57, 1.19, 8.98], [-0.0, 3.53, 10.04], [1.57, 2.34, 10.78], [-0.0, 1.19, 11.59], [1.57, 3.54, 12.55], [0.0, 0.0, 13.35], [-4.71, 10.52, 14.19], [0.03, 3.46, 15.08], [1.53, 2.25, 16.02], [-0.08, 1.22, 16.79], [1.42, 3.56, 17.74], [4.79, 3.66, 20.16], [1.54, 1.23, 19.28], [1.57, 8.26, 7.6], [-0.0, 4.72, 8.22], [1.57, 5.89, 8.98], [-0.0, 8.23, 10.04], [1.57, 7.04, 10.78], [-0.0, 5.9, 11.59], [1.57, 8.24, 12.55], [-0.0, 4.7, 13.35], [1.59, 5.85, 14.07], [0.06, 8.07, 14.84], [1.6, 7.11, 15.83], [0.11, 5.82, 16.52], [1.52, 8.41, 17.53], [-0.13, 4.57, 18.79], [1.52, 6.11, 18.93], [-4.71, 8.26, 7.6], [-0.0, 9.42, 8.22], [1.57, 10.6, 8.98], [-0.0, 12.93, 10.04], [1.57, 11.75, 10.78], [-0.0, 10.6, 11.59], [-4.71, 8.24, 12.55], [-0.0, 9.4, 13.35], [1.54, 10.57, 14.18], [-0.15, 12.96, 15.15], [1.42, 11.87, 15.94], [-0.09, 10.69, 16.74], [-5.21, 8.27, 17.82], [-0.28, 8.12, 18.74], [0.33, 9.96, 19.46], [-1.57, 3.56, 7.6], [3.14, 4.72, 8.22], [4.7, 5.89, 8.98], [3.14, 8.23, 10.04], [4.7, 7.04, 10.78], [3.13, 5.9, 11.59], [-1.57, 3.54, 12.55], [3.14, 4.7, 13.35], [4.71, 5.89, 14.11], [3.17, 8.31, 15.13], [-1.54, 2.4, 15.94], [3.14, 5.86, 16.47], [-1.69, 3.83, 17.53], [3.01, 4.84, 18.26], [4.43, 6.19, 18.99], [-1.93, 3.83, 30.8], [-0.78, 1.38, 30.59], [-2.43, 5.67, 30.66], [3.6, 6.69, 30.79], [1.78, 7.3, 30.24], [-3.31, 7.31, 30.13], [1.01, 2.02, 30.04], [1.05, 5.46, 30.05], [-0.78, 6.17, 29.68], [0.25, 3.71, 29.45], [2.74, 9.61, 29.07], [3.98, 7.23, 28.7], [0.24, 1.28, 28.23], [-4.87, 8.22, 28.01], [-0.53, 3.0, 27.74], [-0.49, 6.52, 27.74], [-2.42, 7.06, 27.6], [-1.21, 4.75, 27.22], [3.16, 6.46, 27.04], [-3.12, 5.27, 27.08], [1.27, 3.55, 26.83], [2.36, 8.18, 26.58], [-1.36, 2.21, 26.1], [6.08, 4.67, 25.83], [-3.91, 8.1, 25.35], [-2.81, 5.67, 25.11], [1.57, 7.46, 24.87], [1.58, 11.0, 24.88], [-0.34, 4.48, 24.71], [0.89, 2.16, 24.36], [-1.04, 6.22, 24.17], [-1.04, 2.69, 24.19], [3.33, 8.02, 23.92], [4.45, 5.6, 23.69], [-5.53, 9.04, 23.22], [-4.34, 6.79, 22.95], [-1.84, 5.5, 22.45], [-0.71, 3.07, 22.25], [-2.6, 7.22, 21.95], [3.64, 8.38, 21.98], [1.77, 8.94, 21.68], [2.89, 6.6, 21.4], [1.01, 3.6, 21.33], [-5.24, 9.63, 21.2], [5.43, 5.48, 21.12], [0.2, 5.3, 20.93], [-3.53, 6.53, 20.31], [-1.99, 3.93, 20.12], [-1.93, 10.89, 30.8], [-0.78, 8.43, 30.59], [3.84, 3.32, 30.66], [-2.67, 9.04, 30.79], [-4.49, 9.65, 30.24], [2.96, 4.96, 30.13], [1.01, 9.07, 30.04], [1.05, 12.51, 30.05], [-0.78, 13.22, 29.68], [0.25, 10.76, 29.45], [2.74, 2.56, 29.07], [-2.29, 9.59, 28.7], [0.24, 8.33, 28.23], [1.4, 5.87, 28.01], [-0.53, 10.05, 27.74], [-0.49, 13.57, 27.74], [3.86, 4.71, 27.6], [-1.21, 11.8, 27.22], [-3.12, 8.81, 27.04], [3.15, 2.92, 27.08], [1.27, 10.6, 26.83], [-3.91, 10.53, 26.58], [-1.36, 9.26, 26.1], [-0.2, 7.02, 25.83], [2.36, 5.75, 25.36], [3.47, 3.32, 25.11], [-4.7, 9.81, 24.88], [1.58, 3.95, 24.89], [-0.34, 11.53, 24.71], [0.9, 9.22, 24.31], [-1.03, 13.29, 24.17], [-1.01, 9.74, 24.16], [-2.89, 10.38, 23.95], [-1.78, 7.94, 23.65], [0.72, 6.68, 23.22], [1.92, 4.44, 22.97], [-1.8, 12.59, 22.45], [-0.66, 10.14, 22.17], [3.63, 4.89, 21.98], [-2.58, 10.78, 22.03], [1.76, 1.93, 21.9], [-3.36, 8.98, 21.59], [1.07, 10.72, 21.27], [1.03, 7.16, 21.21], [-0.8, 7.82, 21.06], [0.36, 12.49, 20.8], [2.71, 4.05, 20.34], [-2.2, 11.16, 20.17]], "relaxed_positions_A": [[-1.57, 8.26, 7.6], [-3.14, 4.72, 8.22], [-1.57, 5.89, 8.98], [-3.14, 8.23, 10.04], [-1.57, 7.04, 10.78], [-3.14, 5.9, 11.59], [-1.57, 8.24, 12.55], [3.14, 9.4, 13.35], [-1.59, 5.84, 14.1], [-3.19, 8.22, 15.11], [-1.62, 6.95, 15.83], [-3.26, 6.08, 16.85], [-1.24, 8.48, 17.09], [3.02, 9.61, 18.7], [-1.33, 6.21, 18.83], [4.7, 3.56, 7.6], [-3.14, 9.42, 8.22], [-1.57, 10.6, 8.98], [3.14, 3.53, 10.04], [-1.57, 11.75, 10.78], [-3.14, 10.6, 11.59], [4.71, 3.54, 12.55], [-3.14, 9.4, 13.35], [-1.58, 10.51, 14.27], [3.12, 3.42, 15.14], [-1.63, 11.75, 16.08], [-3.16, 10.59, 16.95], [4.51, 3.47, 17.99], [-4.45, 8.66, 19.88], [-2.52, 8.76, 19.2], [1.57, 3.56, 7.6], [-0.0, 0.02, 8.22], [1.57, 1.19, 8.98], [-0.0, 3.53, 10.04], [1.57, 2.34, 10.78], [-0.0, 1.19, 11.59], [1.57, 3.54, 12.55], [0.0, 0.0, 13.35], [-4.71, 10.54, 14.19], [0.06, 3.46, 15.09], [1.57, 2.23, 16.03], [-0.06, 1.2, 16.79], [1.44, 3.59, 17.69], [4.75, 3.51, 20.16], [1.33, 1.32, 19.24], [1.57, 8.26, 7.6], [-0.0, 4.72, 8.22], [1.57, 5.89, 8.98], [-0.0, 8.23, 10.04], [1.57, 7.04, 10.78], [-0.0, 5.9, 11.59], [1.57, 8.24, 12.55], [0.0, 4.7, 13.35], [1.59, 5.85, 14.09], [0.06, 8.09, 14.89], [1.62, 7.12, 15.88], [0.07, 5.88, 16.5], [1.58, 8.47, 17.57], [-0.13, 4.45, 18.87], [1.48, 6.11, 18.93], [-4.71, 8.26, 7.6], [-0.0, 9.42, 8.22], [1.57, 10.6, 8.98], [-0.0, 12.93, 10.04], [1.57, 11.75, 10.78], [-0.0, 10.6, 11.59], [-4.71, 8.24, 12.55], [0.0, 9.4, 13.35], [1.56, 10.55, 14.24], [-0.1, 12.98, 15.17], [1.51, 11.95, 16.04], [0.01, 10.77, 16.8], [-5.13, 8.27, 17.9], [-0.18, 7.96, 18.78], [0.11, 9.87, 19.48], [-1.57, 3.56, 7.6], [3.14, 4.72, 8.22], [4.7, 5.89, 8.98], [3.14, 8.23, 10.04], [4.7, 7.04, 10.78], [3.13, 5.9, 11.59], [-1.57, 3.54, 12.55], [3.14, 4.7, 13.35], [4.71, 5.88, 14.11], [3.18, 8.27, 15.11], [-1.52, 2.36, 15.91], [3.15, 5.85, 16.48], [-1.63, 3.78, 17.51], [3.01, 4.85, 18.27], [4.41, 6.19, 19.04], [-1.97, 3.75, 30.83], [-0.82, 1.3, 30.61], [-2.47, 5.59, 30.68], [3.56, 6.61, 30.81], [1.74, 7.22, 30.26], [-3.35, 7.23, 30.15], [0.98, 1.94, 30.06], [1.01, 5.38, 30.07], [-0.82, 6.09, 29.7], [0.21, 3.63, 29.47], [2.7, 9.52, 29.09], [3.94, 7.15, 28.72], [0.2, 1.19, 28.25], [-4.91, 8.14, 28.03], [-0.56, 2.92, 27.76], [-0.53, 6.44, 27.76], [-2.46, 6.98, 27.62], [-1.25, 4.67, 27.25], [3.12, 6.37, 27.07], [-3.16, 5.18, 27.1], [1.23, 3.46, 26.85], [2.32, 8.1, 26.6], [-1.4, 2.13, 26.12], [6.04, 4.58, 25.85], [-3.92, 8.0, 25.34], [-2.82, 5.53, 25.12], [1.54, 7.35, 24.89], [1.57, 10.89, 24.9], [-0.35, 4.38, 24.72], [0.85, 2.06, 24.37], [-1.05, 6.12, 24.18], [-1.08, 2.61, 24.19], [3.31, 7.96, 23.93], [4.42, 5.5, 23.69], [-5.56, 8.96, 23.22], [-4.35, 6.6, 22.97], [-1.83, 5.38, 22.47], [-0.71, 2.92, 22.23], [-2.61, 7.07, 21.97], [3.64, 8.28, 21.96], [1.73, 8.81, 21.74], [2.89, 6.49, 21.42], [1.0, 3.49, 21.31], [-5.21, 9.48, 21.11], [5.42, 5.35, 21.07], [0.21, 5.2, 20.93], [-3.57, 6.45, 20.31], [-1.97, 3.87, 20.11], [-1.97, 10.8, 30.83], [-0.82, 8.35, 30.61], [3.8, 3.24, 30.68], [-2.71, 8.96, 30.81], [-4.53, 9.57, 30.26], [2.92, 4.88, 30.15], [0.98, 8.99, 30.06], [1.01, 12.43, 30.07], [-0.82, 13.14, 29.7], [0.21, 10.68, 29.47], [2.7, 2.47, 29.09], [-2.33, 9.5, 28.72], [0.2, 8.25, 28.25], [1.36, 5.79, 28.03], [-0.56, 9.97, 27.76], [-0.53, 13.49, 27.76], [3.82, 4.63, 27.62], [-1.25, 11.72, 27.25], [-3.16, 8.72, 27.07], [3.11, 2.83, 27.1], [1.23, 10.52, 26.85], [-3.95, 10.45, 26.6], [-1.4, 9.18, 26.12], [-0.24, 6.93, 25.85], [2.34, 5.65, 25.36], [3.45, 3.2, 25.12], [-4.73, 9.71, 24.9], [1.56, 3.84, 24.9], [-0.34, 11.45, 24.7], [0.86, 9.11, 24.34], [-1.06, 13.2, 24.17], [-1.05, 9.66, 24.18], [-2.93, 10.33, 23.96], [-1.82, 7.84, 23.7], [0.71, 6.59, 23.24], [1.91, 4.33, 22.98], [-1.82, 12.49, 22.44], [-0.69, 9.99, 22.2], [3.62, 4.79, 21.99], [-2.59, 10.66, 22.03], [1.76, 1.81, 21.85], [-3.37, 8.84, 21.74], [1.03, 10.56, 21.22], [1.02, 7.05, 21.19], [-0.85, 7.69, 21.07], [0.29, 12.32, 20.92], [2.7, 3.97, 20.35], [-2.32, 11.04, 20.13]], "largest_force_eV_per_A": 0.04}, "notes_on_the_results": {"warnings": ["The joined cell has rearranged, moving an atom of B in Pd₂B by 2.6 Å, and another search could end elsewhere.", "The crystals have begun to react or mix, and the values include that. These atoms have lost at least half of their shortest bonds to their own crystal, and are bonded to the other: 1 B of Pd₂B (from Pd to V), 2 Pd of Pd₂B (from B to C) and 1 Pd of Pd₂B (from B to V)."]}, "run_times": ["structure search with the learned potential PET-MAD and D3 (186 atoms): 708 s on 16 vCPUs (AMD EPYC).", "r²SCAN+rVV10 relaxation of a slab in our DFT code, 7 runs (90 to 186 atoms): 90 to 624 s each on 16 vCPUs (AMD EPYC, Intel Xeon).", "r²SCAN+rVV10 single point of a slab in our DFT code, 3 runs (186 atoms): 424 to 827 s each on 60 vCPUs (Intel Xeon).", "r²SCAN+rVV10 single point of a slab in our DFT code, 4 runs (90 to 96 atoms): 89 to 217 s each on 16 vCPUs (Intel Xeon)."]}